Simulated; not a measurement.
{"formula": "Ge4TeSe3", "space_group": "R3m", "property": "Raman spectrum", "method": {"name": "harmonic modes at Γ, from force constants by displacements in r²SCAN+rVV10, and Born charges and Raman tensors by perturbation theory in r²SCAN, with Placzek's formula for a powder's areas at 532 nm and 300 K, off resonance", "program": "The DFT code, with our own scripts for the modes, their symmetries and their areas", "known_error": "In our tests on 40 insulators, half of 110 measured Raman lines were met within 1.4%, and nine in ten within 7%."}, "notes": ["Strongest means of largest area. Widths aren't calculated, and a narrow line may stand taller.", "Only a few kinds of bond are examined in naming a mode's motion, so it may also stretch others.", "The values leave out spin–orbit coupling.", "The remaining notes are on the crystal's structure and ground state.", "The ground state's two gaps alone don't show whether spin–orbit coupling has inverted the bands.", "With spin–orbit coupling a gap in r²SCAN+rVV10 is usually too narrow, unless the bands are inverted, so it needn't be nearer the real one than the gap without."], "caution": "Some of these results are doubtful; see the notes after them.", "structure": {"cell": {"a": 7.955, "c": 10.702}, "sites": [["Ge", "3a", 0, 0, 0], ["Ge", "9b", 0.1599, 0.8401, 0.3338], ["Te", "3a", 0, 0, 0.5296], ["Se", "9b", 0.1672, 0.8328, 0.8763]], "relaxed_in": "r²SCAN+rVV10", "starting_structure": "an ordered model of a disordered alloy, made by putting other elements into a structure from the Materials Project or the Crystallography Open Database and relaxing it with the learned potential PET-OMat"}, "values": {"lines_allowed_by_symmetry": 12, "strongest_line_cm-1": null, "strongest_line_percent_of_area": null, "strongest_line_efficiency_1e-9_per_cm_per_sr": null, "total_efficiency_1e-9_per_cm_per_sr": null, "lines": [{"frequency_cm-1": 61, "symmetry": "E", "area_percent_of_strongest": null, "kinetic_energy_and_motion": "Ge 40%, Se 32%, Te 28%"}, {"frequency_cm-1": 63, "symmetry": "A1", "area_percent_of_strongest": null, "kinetic_energy_and_motion": "Te 51%, Ge 29%, Se 20%"}, {"frequency_cm-1": 66, "symmetry": "E", "area_percent_of_strongest": null, "kinetic_energy_and_motion": "Ge 49%, Se 48%"}, {"frequency_cm-1": 92, "symmetry": "E", "area_percent_of_strongest": null, "kinetic_energy_and_motion": "Se 60%, Ge 30%"}, {"frequency_cm-1": 97, "symmetry": "A1", "area_percent_of_strongest": null, "kinetic_energy_and_motion": "Se 51%, Ge 40%"}, {"frequency_cm-1": 99, "symmetry": "E", "area_percent_of_strongest": null, "kinetic_energy_and_motion": "Ge 60%, Se 33%; stretches Ge–Se"}, {"frequency_cm-1": 116, "symmetry": "E", "area_percent_of_strongest": null, "kinetic_energy_and_motion": "Ge 66%, Te 28%"}, {"frequency_cm-1": 130, "symmetry": "A1", "area_percent_of_strongest": null, "kinetic_energy_and_motion": "Ge 79%"}, {"frequency_cm-1": 138, "symmetry": "E", "area_percent_of_strongest": null, "kinetic_energy_and_motion": "Ge 60%, Se 38%; stretches Ge–Se"}, {"frequency_cm-1": 153, "symmetry": "A1", "area_percent_of_strongest": null, "kinetic_energy_and_motion": "Ge 56%, Se 36%; stretches Ge–Se"}, {"frequency_cm-1": 167, "symmetry": "E", "area_percent_of_strongest": null, "kinetic_energy_and_motion": "Ge 50%, Se 47%; stretches Ge–Se"}, {"frequency_cm-1": 183, "symmetry": "A1", "area_percent_of_strongest": null, "kinetic_energy_and_motion": "Ge 53%, Se 46%; stretches Ge–Se"}], "optical_modes_by_where_symmetry_allows_them": {"Raman and infrared": "5A1 + 7E", "neither Raman nor infrared": "2A2"}, "mean_electronic_permittivity": null}, "ground_state": {"method": "r²SCAN+rVV10", "program": "dft", "energy_above_hull_meV_per_atom": 65, "magnetic_order": "none"}, "notes_on_the_results": {"notes": ["In r²SCAN+rVV10 the crystal has almost no gap, so any laser would be in resonance.", "In r²SCAN+rVV10 the least direct gap is only 0.23 eV, under our limit of 0.3 eV, below which the response to a field may not be converged.", "In r²SCAN+rVV10 the least direct gap is only 0.23 eV, under our limit of 0.7 eV, below which a response of third order depends strongly on the gap, and may not be converged. So the lines' areas, the permittivity and any longitudinal frequency are unsettled, and nothing that rests on them counts as a value.", "By the unsettled areas, the line of largest area, at 116 cm⁻¹ and of symmetry E, has an efficiency of 1099902 × 10⁻⁹ per cm and steradian, and 49% of the area of all the transverse lines. Together, they have 2251684 × 10⁻⁹ per cm and steradian.", "With a least direct gap of only 0.23 eV in r²SCAN+rVV10, the Raman strengths are rough, and in our test a gap of 1.2 eV gave ZnO the wrong strongest line. They grow fast as a gap narrows, so any error in the gap shows in them, and a laser of 2.33 eV that is near the real gap, or above it, gives other strengths, by resonance.", "Polar modes are given at their transverse frequencies, with only the Raman area that is scattered within about 15 cm⁻¹ of those. Their longitudinal and oblique waves scatter at other frequencies, up to 200 cm⁻¹, and are left out of the lines, the total and the shares.", "A separate calculation of its harmonic spectrum, by frozen waves, found no imaginary mode at its own wavevectors.", "The remaining notes are on the crystal's structure and ground state.", "In r²SCAN+rVV10, a gap as narrow as this crystal's is often half the real one, or less."]}, "run_times": {"this_property": ["r²SCAN+rVV10 finite-difference Γ-point phonons with their ground state (8 atoms, 200 k-points): 72 s on 16 vCPUs (AMD EPYC).", "r²SCAN DFPT permittivity and Born charges with their ground state (8 atoms, 200 k-points, 864-point k-mesh for the density and further k-points of its own for the field's response): 63 s on 16 vCPUs (AMD EPYC).", "r²SCAN DFPT Raman tensors and χ⁽²⁾ with their ground state (8 atoms, 4×4×4 k-mesh, 13×13×13 k-mesh for the density and further k-points of its own for the field's response): 25 min on 16 vCPUs (AMD EPYC).", "Together these used 7.4 vCPU-hours."]}}